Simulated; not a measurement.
{"reaction": "[In(H₂O)₆]³⁺ + C₂H₃N₃ ⇌ [In(C₂H₃N₃)(H₂O)₅]³⁺ + H₂O", "what": "Binding of C₂H₃N₃, to give In(III) with 1 × 1,2,3-triazole, at a net charge of +3", "ligand": {"name": "1,2,3-triazole", "as_a_neutral_molecule": "C₂H₃N₃", "SMILES_without_its_movable_protons,_and_with_its_donors_numbered": "c1c[n-:1][n:2][n:3]1"}, "about": "An equilibrium in water at 25 °C and infinite dilution, of the sort that decides what wet etches, cleans and polishes dissolve and keep in solution. A complex here has one central atom, and is given in its lowest form found, with whatever number of bound waters that has. Ions and ligands are crossed to fill series, so many of these species would really precipitate, polymerise or react further, or form too slowly to be seen, and none of that is considered.", "series": ["Binding of C₂H₃N₃, to give M(III) with 1 × 1,2,3-triazole, at a net charge of +3", "Binding of L, with a charge of 0, to give In(III) with 1 × L, at a net charge of +3", "Binding of C₂H₃N₃, to give In(III) with n × 1,2,3-triazole, at a net charge of +3"], "method": {"solvent": "There are two models of the water, both inside a continuum. The fuller one gives each solute 12 explicit outer waters, beyond any that are bound to its centre. The other has no outer waters. The continuum has no hydrogen bonds, and hydrates small or highly charged ions too weakly, so without outer waters a reaction that neutralises charge is often too favourable by many powers of ten.", "structures": "The learned potential OrbMol-v2, with a cheap continuum and corrections from DFT, searched the number of bound waters, the donors, the protons' places, the shape and the conformation. The lowest forms were then relaxed in B3LYP-D4 by PySCF, in C-PCM water with SMD's radii, with def2-SVP on H to F, def2-TZVP on heavier atoms (less the main groups' f functions), and diffuse functions on N, chalcogens and halogens. They were ranked by their free energy in ωB97M-V, the main method, less 8 kJ/mol for each bound water, which is our estimate of its gain from outer waters. The lowest was given outer waters, as were any close second and any likely form with one or two more bound waters, which may last only among outer ones. The lowest of those was then taken, by that method and the potential's vibrations, or by DFT's own where those were in doubt. It's used in every method. The model with no outer waters uses the form from which that cluster was begun, which needn't be its own lowest. Except under its clusters, a species is described below as it is with no outer waters.", "outer_waters": "The learned potential searched about 250 arrangements of the outer waters on that form, and B3LYP-D4 relaxed the whole of the likeliest cluster in which the solute keeps its protons and ligands. Its vibrations are from one-sided differences of DFT's forces, less the potential's estimate of their anharmonic error. A solute X has the chemical potential of X(H₂O)₁₂, less that of (H₂O)₁₂ at a twelfth of the liquid's concentration. One minimum so stands for the liquid's many arrangements. Bound waters may come off as it relaxes, which leaves more than 12 outer ones, and those further ones are subtracted at water's own chemical potential. The solute's conformation isn't searched again among the waters, so it may keep an inner hydrogen bond that they would really open. A free ligand, or an ion with only water's ligands, usually has the mean of two or three independent searches. Any CCSD(T) value with outer waters is ωB97M-V's, plus what CCSD(T) changes in the reaction without them, in which each proton is for this counted as H₃O⁺ less H₂O. There is none if a species has another form among the waters.", "free_energies": "All methods share the terms for nuclear motion: a rigid rotor with B3LYP-D4's unscaled harmonic vibrations, from differences of its forces, with Grimme's free-rotor entropy for modes under about 100 cm⁻¹. Small imaginary wavenumbers, which waters' nearly free turns often give, count as real. The terms include the spin's multiplicity and the symmetry number, which for a complex and its clusters is that of its donors on the nearest ideal polyhedron, halved if it's chiral and its ligand isn't. A linear complex has the whole molecule's, if that is larger. Other forms, conformers and orbital degeneracy aren't counted. Solutes are at 1 mol/L, and water is the pure liquid.", "energies": "Final energies are single points by PySCF, in the def2-TZVPD basis with density fitting, in SMD's continuum of water at 25 °C, with SMD18's radii for Br and I and at least 2 Å for each metal. Elements past Kr have def2's scalar-relativistic core potentials, and there is no other relativity, no spin–orbit coupling and no counterpoise correction. The second continuum is C-PCM, with 1.2 times the van der Waals radii (1.32 Å for H, and at least 2.4 Å for metals) and no surface tensions. The values in a vacuum are on the same structures. There most ions with two or more negative charges don't bind their last electrons, which only the basis holds in. CCSD(T) is a composite estimate of its basis limit in a vacuum, with ωB97M-V's solvation energy added: Hartree–Fock in quadruple zeta, MP2's correlation extrapolated from triple and quadruple zeta (both by PySCF), and Psi4's DLPNO-CCSD(T) less its local MP2 in triple zeta, with its normal cut-offs, but for a tight one on pairs and looser ones on triples. The bases are jun-cc-pV(n+d)Z for H, B to F and Al to Cl, cc-pwCVnZ for the d block, and aug-cc-pwCVnZ less its highest diffuse shell for the heavier p block, with core potentials from Cu on. The d block's outer cores and the heavier p block's d shells are correlated, and other cores are frozen. On 14 small reactions of ours, the local approximation was 0.014 eV (0.6% of their mean size) from canonical CCSD(T) on average, and at most 0.04 eV (3%), and bound every complex a little too weakly.", "water": "With outer waters, a water molecule's chemical potential is the step from (H₂O)₁₂ to (H₂O)₁₃, by the means of about 16 searches of each. Without them, it's that of one molecule in the continuum, at 55.34 mol/L.", "properties": "Charges, spins and Wiberg's bond orders are of ωB97M-V's orbitals in SMD, in intrinsic atomic orbitals that are built on the free atoms' Hartree–Fock orbitals. The frontier levels are that calculation's too, where the lowest empty one is often a diffuse state, and the dipole is about the centre of mass.", "tests": "Of 464 species that were searched again with twice the starts, 13 came out over 14 kJ/mol lower with outer waters, which is 2.5 powers of ten in a constant, and 13 as much higher. The largest fall was 25 kJ/mol. Of 925 searches of outer waters on ions that had several, 1 ended over 25 kJ/mol above their middle one, or the lower of two. Such a stray is left out, but wouldn't be noticed in a complex with a ligand, which nearly always has only one. In 189 reactions with no outer waters, ωB97M-V/def2-QZVPPD was 2.9 kJ/mol from the main method on average (4.2% of their free energies' mean size). In 189 reactions with no outer waters, ωB97M-V by Psi4 was 0.9 kJ/mol from the main method on average (1.3% of their free energies' mean size).", "runs": "The runs below include those on rival forms, whose warnings needn't apply to the forms that are used."}, "results": [{"model": "with 12 outer waters", "equation": "[In(H₂O)₆]³⁺ + C₂H₃N₃ ⇌ [In(C₂H₃N₃)(H₂O)₅]³⁺ + H₂O", "known_error": "Against 553 binding constants that were measured, or follow from measured constants, ωB97M-V's values with 12 outer waters were 2.5 powers of ten off on average (50% of their mean size), with a mean error of +1.8. The other methods' average misses were: PBE0-D3(BJ) 3.3, r²SCAN-D4 2.9, CCSD(T) 2.5 (on 131). Between like-charged cases that differ only in the ion or the ligand, the 2741 changes were off by 67% of their measured mean size, and 92% of the 1754 of a power of ten or more had the right sign. Within one oxidation state, the 2708 changes were off by 67% of their measured mean size, and 92% of the 1736 of a power of ten or more had the right sign. The check of ωB97M-V, whose marks were 2 powers of ten, 50% and 85%, was missed. For the 270 with a ligand that we class, like this one, as binding by one donor, the mean error was +0.3, with a standard deviation of 1.9. For the 17 with this ion, the mean error was +0.4, with a standard deviation of 2.4. Too few have this case's charges or this ligand to give an error for those.", "scatter": "Independent searches of one solute's outer waters scatter by about 6 kJ/mol, which here is a standard deviation of about 1.4 in the value.", "log₁₀ K of binding": {"ωB97M-V": 2.9, "PBE0-D3(BJ)": 3.2, "r²SCAN-D4": 2.8, "CCSD(T)": 3.3}, "agreement": "The 4 methods agree in sign, and span 0.5, or 17% of ωB97M-V's value. They share the structures and the model of the water, whose errors aren't in that spread."}, {"model": "with no outer waters", "equation": "[In(H₂O)₆]³⁺ + C₂H₃N₃ ⇌ [In(C₂H₃N₃)(H₂O)₅]³⁺ + H₂O", "known_error": "Against 553 binding constants that were measured, or follow from measured constants, ωB97M-V's values with no outer waters were 9.3 powers of ten off on average (185% of their mean size), with a mean error of +9.3. The other methods' average misses were: PBE0-D3(BJ) 10.0, r²SCAN-D4 10.1, LC-ωPBE-D3(BJ) 10.4, CCSD(T) 9.1 (on 188). Between like-charged cases that differ only in the ion or the ligand, the 2741 changes were off by 121% of their measured mean size, and 93% of the 1754 of a power of ten or more had the right sign. Within one oxidation state, the 2708 changes were off by 120% of their measured mean size, and 93% of the 1736 of a power of ten or more had the right sign. The check of ωB97M-V, whose marks were 2 powers of ten, 50% and 85%, was missed. For the 270 with a ligand that we class, like this one, as binding by one donor, the mean error was +6.9, with a standard deviation of 5.1. For the 17 with this ion, the mean error was +11.2, with a standard deviation of 5.1. Too few have this case's charges or this ligand to give an error for those.", "log₁₀ K of binding": {"ωB97M-V": 1.9, "PBE0-D3(BJ)": 2.6, "r²SCAN-D4": 1.9, "LC-ωPBE-D3(BJ)": 3.0, "CCSD(T)": 2.3}, "agreement": "The 5 methods agree in sign, and span 1.1, or 58% of ωB97M-V's value. They share the structures and the model of the water, whose errors aren't in that spread.", "in_another_continuum": {"ωB97M-V in C-PCM": 4.2}}], "free_energy's_parts_kJ_per_mol": {"ωB97M-V energy in a vacuum": -221.9, "ωB97M-V SMD solvation": 193.8, "B3LYP-D4 nuclear motion, with spin and symmetry": 16.9, "total with no outer waters": -11.1, "ωB97M-V change to the model with outer waters": -5.7, "total with 12 outer waters": -16.8}, "species": [{"species": "[In(H₂O)₆]³⁺", "spin": "singlet", "coordination_number": 6, "shape": "octahedral", "bonds_to_the_centre": [{"donor": "H₂O", "B3LYP-D4_lengths_Å": [2.191, 2.192, 2.193, 2.193, 2.197, 2.199], "ωB97M-V_bond_orders": [0.33, 0.33, 0.33, 0.33, 0.33, 0.33]}], "ωB97M-V_charges_e": {"In": 1.79, "H₂O, on average": 0.2}, "most_positive_proton": {"on": "O", "ωB97M-V_charge_e": 0.451, "B3LYP-D4_bond_length_Å": 0.974}, "ωB97M-V_levels_eV": {"highest filled": -13.05, "lowest empty": -0.287}, "ωB97M-V_dipole_D": 6.04, "ωB97M-V_SMD_solvation_energy_kJ_per_mol": -1974.4, "CCSD_T1_diagnostic": 0.0109, "B3LYP-D4_zero_point_energy_kJ_per_mol": 389.9, "symmetry_number": 24, "searched": {"relaxations by the learned potential": 264, "constitutions ranked by DFT": 9, "forms that DFT began to relax": 6}, "other_forms": [{"form": "[In(H₂O)₇]³⁺", "spin": "singlet", "shape": "capped trigonal prismatic", "donors": {"H₂O": 7}, "free_energy_above_it_with_no_outer_waters_kJ_per_mol": {"ωB97M-V": 15.3, "PBE0-D3(BJ)": 21.7, "r²SCAN-D4": 11.4, "LC-ωPBE-D3(BJ)": 23.9}}, {"form": "[In(H₂O)₈]³⁺", "spin": "singlet", "shape": "square antiprismatic", "donors": {"H₂O": 8}, "free_energy_above_it_with_no_outer_waters_kJ_per_mol": {"ωB97M-V": 23.5, "PBE0-D3(BJ)": 35.5, "r²SCAN-D4": 18.6, "LC-ωPBE-D3(BJ)": 40.1}}], "forms_compared_with_outer_waters": {"about": "Each is from its own search, and as DFT left it. Their free energies are by ωB97M-V and the learned potential's vibrations, and are unsure by about 10 kJ/mol. ", "forms": [{"form": "[In(H₂O)₆]³⁺", "spin": "singlet", "shape": "octahedral", "donors": {"H₂O": 6}, "free_energy_kJ_per_mol": 0}, {"form": "[In(H₂O)₈]³⁺", "spin": "singlet", "shape": "dodecahedral", "donors": {"H₂O": 8}}]}, "its_clusters_with_outer_waters": [{"hydrogen_bonds_given_to_the_outer_waters": 12, "hydrogen_bonds_taken_from_them": 3, "ωB97M-V_charge_on_them_e": 0.91, "B3LYP-D4_bonds_to_the_centre_Å": {"H₂O": [2.196, 2.199, 2.2, 2.203, 2.204, 2.215]}, "ωB97M-V_chemical_potential_less_that_with_no_outer_waters_kJ_per_mol": -68.6}, {"hydrogen_bonds_given_to_the_outer_waters": 12, "hydrogen_bonds_taken_from_them": 2, "ωB97M-V_charge_on_them_e": 0.98, "B3LYP-D4_bonds_to_the_centre_Å": {"H₂O": [2.168, 2.185, 2.198, 2.198, 2.219, 2.233]}, "ωB97M-V_chemical_potential_less_that_with_no_outer_waters_kJ_per_mol": -74.7}]}, {"species": "C₂H₃N₃", "spin": "singlet", "the_ligands'_movable_protons_are_on": {"ring N (like atom 1)": 1}, "most_positive_proton": {"on": "N", "ωB97M-V_charge_e": 0.379, "B3LYP-D4_bond_length_Å": 1.021}, "ωB97M-V_most_negative_donor's_charge_e": -0.29, "ωB97M-V_levels_eV": {"highest filled": -9.807, "lowest empty": 1.393}, "ωB97M-V_dipole_D": 6.31, "ωB97M-V_SMD_solvation_energy_kJ_per_mol": -44.7, "CCSD_T1_diagnostic": 0.0121, "B3LYP-D4_zero_point_energy_kJ_per_mol": 155.2, "symmetry_number": 1, "searched": {"relaxations by the learned potential": 132, "constitutions ranked by DFT": 2, "forms that DFT began to relax": 2}, "other_forms": [{"form": "C₂H₃N₃", "spin": "singlet", "the_ligands'_movable_protons_are_on": {"ring N (like atom 2)": 1}, "free_energy_above_it_with_no_outer_waters_kJ_per_mol": {"ωB97M-V": -2.3, "PBE0-D3(BJ)": -2.4, "r²SCAN-D4": -1.6, "LC-ωPBE-D3(BJ)": -3.5}}], "forms_compared_with_outer_waters": {"about": "Each is from its own search, and as DFT left it. Their free energies are by ωB97M-V and the learned potential's vibrations, and are unsure by about 10 kJ/mol. ", "forms": [{"form": "C₂H₃N₃", "spin": "singlet", "the_ligands'_movable_protons_are_on": {"ring N (like atom 1)": 1}, "free_energy_kJ_per_mol": 0}, {"form": "C₂H₃N₃", "spin": "singlet", "the_ligands'_movable_protons_are_on": {"ring N (like atom 2)": 1}, "free_energy_kJ_per_mol": 6}]}, "its_clusters_with_outer_waters": [{"hydrogen_bonds_given_to_the_outer_waters": 1, "hydrogen_bonds_taken_from_them": 2, "ωB97M-V_charge_on_them_e": -0.08, "ωB97M-V_chemical_potential_less_that_with_no_outer_waters_kJ_per_mol": 9.2}, {"hydrogen_bonds_given_to_the_outer_waters": 1, "hydrogen_bonds_taken_from_them": 2, "ωB97M-V_charge_on_them_e": -0.08, "ωB97M-V_chemical_potential_less_that_with_no_outer_waters_kJ_per_mol": 14.7}, {"hydrogen_bonds_given_to_the_outer_waters": 1, "hydrogen_bonds_taken_from_them": 3, "ωB97M-V_charge_on_them_e": -0.08, "ωB97M-V_chemical_potential_less_that_with_no_outer_waters_kJ_per_mol": 14.5}]}, {"species": "[In(C₂H₃N₃)(H₂O)₅]³⁺", "spin": "singlet", "coordination_number": 6, "shape": "octahedral", "opposite_each_other": ["H₂O and H₂O", "H₂O and H₂O", "H₂O and ring N (like atom 1) of C₂H₃N₃"], "bonds_to_the_centre": [{"donor": "ring N (like atom 1) of C₂H₃N₃", "B3LYP-D4_lengths_Å": [2.198], "ωB97M-V_bond_orders": [0.4]}, {"donor": "H₂O", "B3LYP-D4_lengths_Å": [2.202, 2.204, 2.21, 2.215, 2.218], "ωB97M-V_bond_orders": [0.33, 0.32, 0.32, 0.32, 0.31]}], "ωB97M-V_charges_e": {"In": 1.71, "C₂H₃N₃": 0.32, "H₂O, on average": 0.19}, "the_ligands'_movable_protons_are_on": {"ring N (like atom 1)": 1}, "most_positive_proton": {"on": "O", "ωB97M-V_charge_e": 0.45, "B3LYP-D4_bond_length_Å": 0.974}, "ωB97M-V_levels_eV": {"highest filled": -10.7, "lowest empty": -0.134}, "ωB97M-V_dipole_D": 7.27, "ωB97M-V_SMD_solvation_energy_kJ_per_mol": -1794.5, "CCSD_T1_diagnostic": 0.0111, "B3LYP-D4_zero_point_energy_kJ_per_mol": 486.7, "symmetry_number": 4, "searched": {"relaxations by the learned potential": 176, "constitutions ranked by DFT": 17, "forms that DFT began to relax": 9}, "other_forms": [{"form": "[In(C₂H₃N₃)(H₂O)₆]³⁺", "spin": "singlet", "shape": "pentagonal bipyramidal", "donors": {"ring N (like atom 1) of C₂H₃N₃": 1, "H₂O": 6}, "the_ligands'_movable_protons_are_on": {"ring N (like atom 1)": 1}, "free_energy_above_it_with_no_outer_waters_kJ_per_mol": {"ωB97M-V": 17.2, "PBE0-D3(BJ)": 23.1, "r²SCAN-D4": 14.6, "LC-ωPBE-D3(BJ)": 25.7}}], "B3LYP-D4_harmonic_wavenumbers_cm⁻¹": "32i 36 44 52 62 81 83 95 110 112 119 126 133 136 157 194 211 222 315 339 368 373 387 464 475 485 488 525 647 663 668 674 677 688 718 749 824 921 974 1006 1097 1112 1203 1249 1342 1413 1475 1566 1572 1573 1576 1580 1584 3289 3304 3549 3668 3713 3713 3716 3719 3768 3785 3786 3789 3791", "B3LYP-D4_atoms_Å": "In 0.000 0.000 0.000; C 0.284 -3.448 2.661; C -0.107 -2.902 1.455; N 0.251 -1.591 1.495; N 0.831 -1.296 2.634; N 0.846 -2.413 3.327; H 0.209 -4.448 3.079; H -0.601 -3.346 0.595; O -0.206 1.650 -1.447; O -0.985 -1.314 -1.468; O 1.979 -0.415 -0.904; O 0.867 1.387 1.498; O -2.012 0.520 0.752; H -2.075 1.376 1.213; H 1.191 0.916 2.291; H -1.049 -0.944 -2.366; H -0.805 2.367 -1.171; H 2.715 0.100 -0.527; H 1.258 -2.419 4.264; H 1.610 1.929 1.179; H -0.602 -2.204 -1.565; H 0.630 2.078 -1.705; H 2.032 -0.297 -1.869; H -2.720 0.517 0.084", "forms_compared_with_outer_waters": {"about": "Each is from its own search, and as DFT left it. Their free energies are by ωB97M-V and the learned potential's vibrations, and are unsure by about 10 kJ/mol. ", "forms": [{"form": "[In(C₂H₃N₃)(H₂O)₅]³⁺", "spin": "singlet", "shape": "octahedral", "donors": {"ring N (like atom 1) of C₂H₃N₃": 1, "H₂O": 5}, "the_ligands'_movable_protons_are_on": {"ring N (like atom 1)": 1}, "free_energy_kJ_per_mol": 0}, {"form": "[In(C₂H₃N₃)(H₂O)₆]³⁺", "spin": "singlet", "shape": "pentagonal bipyramidal", "donors": {"ring N (like atom 1) of C₂H₃N₃": 1, "H₂O": 6}, "the_ligands'_movable_protons_are_on": {"ring N (like atom 1)": 1}, "free_energy_kJ_per_mol": 36}]}, "its_clusters_with_outer_waters": [{"hydrogen_bonds_given_to_the_outer_waters": 11, "hydrogen_bonds_taken_from_them": 2, "ωB97M-V_charge_on_them_e": 0.88, "B3LYP-D4_bonds_to_the_centre_Å": {"ring N (like atom 1) of C₂H₃N₃": [2.259], "H₂O": [2.183, 2.192, 2.194, 2.213, 2.229]}, "ωB97M-V_chemical_potential_less_that_with_no_outer_waters_kJ_per_mol": -73.6}], "the_first_cluster's_B3LYP-D4_atoms_Å": "In 0.000 0.000 0.000; C -0.738 -3.283 2.832; C -1.023 -2.547 1.698; N -0.129 -1.526 1.661; N 0.676 -1.594 2.694; N 0.310 -2.646 3.397; H -1.185 -4.175 3.262; H -1.783 -2.683 0.935; O -0.143 1.405 -1.679; O -0.596 -1.598 -1.363; O 2.087 -0.572 -0.345; O 0.679 1.696 1.278; O -2.101 0.446 0.532; H -2.134 1.296 1.040; H 1.147 1.397 2.108; H -1.526 -1.505 -1.730; H -0.783 2.153 -1.526; H 2.753 -0.129 0.248; H 0.833 -2.891 4.279; H 1.357 2.256 0.808; H -0.001 -1.680 -2.167; H 0.708 1.816 -1.993; H 2.423 -0.436 -1.274; H -2.710 0.607 -0.245; O 2.195 2.466 -2.441; H 2.220 3.230 -3.037; H 2.514 2.778 -1.555; O 1.660 -3.316 5.678; H 1.600 -2.654 6.385; H 2.613 -3.445 5.540; O 3.863 0.719 1.224; H 3.431 0.702 2.111; H 4.762 0.376 1.341; O -1.971 3.309 -1.185; H -1.953 3.396 -0.204; H -1.881 4.204 -1.546; O -1.764 2.949 1.533; H -0.817 2.713 1.649; H -2.044 3.403 2.342; O 2.772 2.956 0.142; H 3.074 3.804 0.501; H 3.377 2.266 0.508; O -3.663 1.145 -1.515; H -4.593 1.335 -1.239; H -3.204 2.010 -1.583; O 2.941 -0.089 -2.830; H 2.789 0.889 -2.833; H 3.879 -0.229 -3.032; O 2.115 0.696 3.299; H 1.691 -0.196 3.263; H 2.094 0.985 4.223; O 0.907 -1.780 -3.541; H 1.690 -1.200 -3.387; H 1.269 -2.668 -3.679; O -3.034 -1.356 -2.371; H -3.007 -1.440 -3.336; H -3.296 -0.421 -2.193; O -6.261 1.557 -0.746; H -6.349 1.790 0.192; H -6.702 2.280 -1.219"}], "run_times": ["a search by a learned potential (OrbMol-v2, with a cheap continuum), with single points by B3LYP-D4 in C-PCM water in PySCF, 3 runs (3 to 25 atoms): 18 to 179 s each on 8 vCPUs (AMD EPYC).", "relaxation of the likeliest forms by B3LYP-D4 in C-PCM water, in PySCF, 3 runs (19 to 27 atoms): 99 to 1,222 s each on 8 vCPUs (AMD EPYC, Intel Xeon).", "a search by a learned potential (OrbMol-v2, with a cheap continuum), with single points and forces by B3LYP-D4 in C-PCM water in PySCF, 2 runs (25 to 27 atoms): 411 to 617 s each on 8 vCPUs (AMD EPYC, Intel Xeon).", "relaxation of the likeliest forms by B3LYP-D4 in C-PCM water, in PySCF, 2 runs (3 to 8 atoms): 17 to 45 s each on 4 vCPUs (AMD EPYC).", "vibrations by B3LYP-D4 in C-PCM water, in PySCF, 3 runs (3 to 8 atoms): 5 to 70 s each on 4 vCPUs (AMD EPYC).", "def2-TZVPD single points in PySCF, in four functionals in SMD water, and in ωB97M-V also in C-PCM and a vacuum, 11 runs (3 to 27 atoms): 11 to 1,269 s each on 4 vCPUs (AMD EPYC, Intel Xeon).", "vibrations by B3LYP-D4 in C-PCM water, in PySCF, 5 runs (19 to 27 atoms): 238 to 876 s each on 16 vCPUs (AMD EPYC, Intel Xeon).", "a search of outer waters by a learned potential (OrbMol-v2, with a cheap continuum), 12 runs (44 to 63 atoms): 517 to 1,722 s each on 32 vCPUs (AMD EPYC, Intel Xeon).", "relaxation with outer waters by B3LYP-D4 in C-PCM water, in PySCF, 11 runs (44 to 61 atoms): 475 to 1,310 s each on 16 vCPUs (AMD EPYC, Intel Xeon).", "def2-TZVPD single points in PySCF, in three functionals in SMD water, 8 runs (44 to 55 atoms): 438 to 1,727 s each on 16 vCPUs (AMD EPYC, Intel Xeon).", "def2-TZVPD single points in PySCF, in three functionals in SMD water, 4 runs (60 to 63 atoms): 730 to 1,707 s each on 32 vCPUs (AMD EPYC, Intel Xeon).", "vibrations with outer waters by B3LYP-D4 in C-PCM water, in PySCF, 10 runs (44 to 60 atoms): 1,533 to 2,520 s each on 32 vCPUs (AMD EPYC, Intel Xeon).", "relaxation with outer waters by B3LYP-D4 in C-PCM water, in PySCF (63 atoms): 1,037 s on 32 vCPUs (AMD EPYC)."]}